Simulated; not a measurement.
{"material": "amorphous Hf₀.₅Zr₀.₅O₁.₂₂N₀.₅₂ on GaN", "family": "amorphous insulators on GaN and silicon carbide", "design": {"channel": "GaN", "host": "Hf", "guest": "Zr", "share": 0.5, "nitrogen": 0.3}, "what": "one periodic stack of amorphous Hf₀.₅Zr₀.₅O₁.₂₂N₀.₅₂ and GaN(0001), with two interfaces", "formula": "Ga120Hf20Zr20H18N144O53", "method": "Quenched from the melt with the learned potential PET-MAD, and partly relaxed in r²SCAN with the channel's inner planes held. The barriers use this stack's line-up, HSE06 edges for the channel, and dielectric-dependent PBE0 edges for the vibrating glass. The channel is two mirrored halves, whose backs are capped with hydrogen and face each other across a gap.", "check_against_measurements": {"summary": "Barriers for holes were compared with 18 photoemission values from three groups, mostly of simple oxides on GaN. A change of insulator within one group's values was 0.63 eV off, against 1.03 eV for predicting no change, but among the metal oxides alone it was hardly better than predicting no change. Barriers for electrons failed the same check (1.6 eV off, no better than no change), and oxynitrides, the interface's own dipole and the other properties are unchecked.", "properties": {"barrier for holes": {"bar": "missed, with an error in a change of 0.63 eV, where 0.5 was allowed and predicting no change gives 1.03", "least_change_taken_as_resolved": "0.65 eV"}}, "failed": {"barrier for electrons": "an error in a change of 1.63 eV, against a bar of 0.50 and 1.60 for predicting no change"}}, "known_limit": "Against 12 measured cases on GaN and SiC, ten of this method's conduction edges were within about 0.8 eV, as often high as low. MgO's was about 3 eV too low, and that of an oxide of Al and Ti 1.5 eV too high. So a change in the barrier for electrons between insulators was no better than predicting none.", "caveats": ["By our own rule, a cell is partly crystallised if its cations' strongest Bragg peak is over half a perfect crystal's. Glassy ones have 0.15 to 0.4 of it, and some lie between.", "The hybrid's gaps of these glasses can miss those of real films by about 2 eV either way. Silica's is 9.9 eV against a measured 8.9 (Afanas'ev and Stesmans, 2000), and MgO's barriers on GaN are 2.3 eV for holes and 0.1 for electrons, against a measured 1.2 and 2.8 (Supardan and colleagues, 2019)."], "against_photoemission": "This very pair wasn't compared. In the check's HfO₂ on GaN, the barrier for holes is 0.31 eV above the median of 2 series of measurements (whose values span 1.3 eV). In the check's ZrO₂ on GaN, the insulator's conduction edge over the channel's valence edge is 0.32 eV below one group's measured value, and the barrier for holes is 0.75 eV above one group's measured value. Nitrogen moves the valence edge, and this design may miss by another amount.", "quench_ps": 13.8, "partly_crystallised": false, "strongest_bragg_peak_of_the_cations": 0.283, "barriers_ev": {"electrons": 1.002, "holes": -0.066}, "r2scan_gap_at_one_k_point_ev": 1.639, "largest_force_left_ev_angstrom": 0.118, "structure_from_learned_potential": {"lattice_angstrom": [[9.567, 5.524, 0.0], [-9.567, 5.524, 0.0], [0.0, 0.0, 44.865]], "sites_fractional": [["Ga", 0.0004, 0.492, 0.6238], ["Ga", 0.1561, 0.8225, 0.6277], ["Ga", 0.9919, 0.9911, 0.6258], ["Ga", 0.1628, 0.3273, 0.6275], ["Ga", 0.3312, 0.6616, 0.6269], ["Ga", 0.3292, 0.1567, 0.6255], ["Ga", 0.4929, 0.4941, 0.6252], ["Ga", 0.6631, 0.822, 0.6256], ["Ga", 0.4978, 0.9901, 0.6284], ["Ga", 0.6636, 0.3281, 0.6175], ["Ga", 0.8243, 0.651, 0.6254], ["Ga", 0.8317, 0.1617, 0.6247], ["N", 0.1652, 0.6631, 0.6117], ["N", 0.3291, 0.9888, 0.6132], ["N", 0.162, 0.1591, 0.612], ["N", 0.3276, 0.4938, 0.6113], ["N", 0.4979, 0.8255, 0.6118], ["N", 0.4958, 0.3279, 0.6109], ["N", 0.6622, 0.6566, 0.6109], ["N", 0.8264, 0.9909, 0.6112], ["N", 0.6615, 0.1592, 0.6116], ["N", 0.8338, 0.4921, 0.6097], ["N", 0.99, 0.8227, 0.6119], ["N", 0.9997, 0.327, 0.6102], ["Ga", 0.1675, 0.6672, 0.568], ["Ga", 0.3329, 0.9978, 0.5686], ["Ga", 0.1656, 0.1661, 0.5681], ["Ga", 0.3318, 0.4994, 0.5679], ["Ga", 0.4995, 0.8319, 0.5681], ["Ga", 0.4977, 0.333, 0.5666], ["Ga", 0.6662, 0.6658, 0.5674], ["Ga", 0.8326, 0.9982, 0.5676], ["Ga", 0.6659, 0.1634, 0.567], ["Ga", 0.8352, 0.501, 0.5661], ["Ga", 0.9992, 0.8324, 0.568], ["Ga", 0.0009, 0.3327, 0.5672], ["N", 0.0, 0.5, 0.5532], ["N", 0.1667, 0.8333, 0.5532], ["N", 0.0, 0.0, 0.5532], ["N", 0.1667, 0.3333, 0.5532], ["N", 0.3333, 0.6667, 0.5532], ["N", 0.3333, 0.1667, 0.5532], ["N", 0.5, 0.5, 0.5532], ["N", 0.6667, 0.8333, 0.5532], ["N", 0.5, 0.0, 0.5532], ["N", 0.6667, 0.3333, 0.5532], ["N", 0.8333, 0.6667, 0.5532], ["N", 0.8333, 0.1667, 0.5532], ["Ga", 0.0, 0.5, 0.5096], ["Ga", 0.1667, 0.8333, 0.5096], ["Ga", 0.0, 0.0, 0.5096], ["Ga", 0.1667, 0.3333, 0.5096], ["Ga", 0.3333, 0.6667, 0.5096], ["Ga", 0.3333, 0.1667, 0.5096], ["Ga", 0.5, 0.5, 0.5096], ["Ga", 0.6667, 0.8333, 0.5096], ["Ga", 0.5, 0.0, 0.5096], ["Ga", 0.6667, 0.3333, 0.5096], ["Ga", 0.8333, 0.6667, 0.5096], ["Ga", 0.8333, 0.1667, 0.5096], ["N", 0.1667, 0.6667, 0.4953], ["N", 0.3333, 1.0, 0.4953], ["N", 0.1667, 0.1667, 0.4953], ["N", 0.3333, 0.5, 0.4953], ["N", 0.5, 0.8333, 0.4953], ["N", 0.5, 0.3333, 0.4953], ["N", 0.6667, 0.6667, 0.4953], ["N", 0.8333, 1.0, 0.4953], ["N", 0.6667, 0.1667, 0.4953], ["N", 0.8333, 0.5, 0.4953], ["N", 0.0, 0.8333, 0.4953], ["N", 1.0, 0.3333, 0.4953], ["Ga", 0.1667, 0.6667, 0.4517], ["Ga", 0.3333, 1.0, 0.4517], ["Ga", 0.1667, 0.1667, 0.4517], ["Ga", 0.3333, 0.5, 0.4517], ["Ga", 0.5, 0.8333, 0.4517], ["Ga", 0.5, 0.3333, 0.4517], ["Ga", 0.6667, 0.6667, 0.4517], ["Ga", 0.8333, 1.0, 0.4517], ["Ga", 0.6667, 0.1667, 0.4517], ["Ga", 0.8333, 0.5, 0.4517], ["Ga", 0.0, 0.8333, 0.4517], ["Ga", 1.0, 0.3333, 0.4517], ["N", 0.0, 0.5, 0.4374], ["N", 0.1667, 0.8333, 0.4374], ["N", 0.0, 0.0, 0.4374], ["N", 0.1667, 0.3333, 0.4374], ["N", 0.3333, 0.6667, 0.4374], ["N", 0.3333, 0.1667, 0.4374], ["N", 0.5, 0.5, 0.4374], ["N", 0.6667, 0.8333, 0.4374], ["N", 0.5, 0.0, 0.4374], ["N", 0.6667, 0.3333, 0.4374], ["N", 0.8333, 0.6667, 0.4374], ["N", 0.8333, 0.1667, 0.4374], ["Ga", 0.0, 0.5, 0.3938], ["Ga", 0.1667, 0.8333, 0.3938], ["Ga", 0.0, 0.0, 0.3938], ["Ga", 0.1667, 0.3333, 0.3938], ["Ga", 0.3333, 0.6667, 0.3938], ["Ga", 0.3333, 0.1667, 0.3938], ["Ga", 0.5, 0.5, 0.3938], ["Ga", 0.6667, 0.8333, 0.3938], ["Ga", 0.5, 0.0, 0.3938], ["Ga", 0.6667, 0.3333, 0.3938], ["Ga", 0.8333, 0.6667, 0.3938], ["Ga", 0.8333, 0.1667, 0.3938], ["N", 0.1667, 0.6667, 0.3796], ["N", 0.3333, 1.0, 0.3796], ["N", 0.1667, 0.1667, 0.3796], ["N", 0.3333, 0.5, 0.3796], ["N", 0.5, 0.8333, 0.3796], ["N", 0.5, 0.3333, 0.3796], ["N", 0.6667, 0.6667, 0.3796], ["N", 0.8333, 1.0, 0.3796], ["N", 0.6667, 0.1667, 0.3796], ["N", 0.8333, 0.5, 0.3796], ["N", 0.0, 0.8333, 0.3796], ["N", 1.0, 0.3333, 0.3796], ["H", 0.3333, 1.0, 0.3568], ["H", 0.1667, 0.1667, 0.3568], ["H", 0.3333, 0.5, 0.3568], ["H", 0.5, 0.8333, 0.3568], ["H", 0.6667, 0.6667, 0.3568], ["H", 0.6667, 0.1667, 0.3568], ["H", 0.8333, 0.5, 0.3568], ["H", 0.0, 0.8333, 0.3568], ["H", 1.0, 0.3333, 0.3568], ["Ga", 0.0026, 0.5039, 0.0019], ["Ga", 0.1721, 0.8383, 0.9986], ["Ga", 0.0072, 0.0022, 0.9962], ["Ga", 0.1659, 0.3318, 0.0016], ["Ga", 0.3369, 0.6702, 0.0091], ["Ga", 0.3387, 0.1724, 0.9992], ["Ga", 0.5032, 0.5049, 0.0005], ["Ga", 0.6715, 0.836, 0.9977], ["Ga", 0.5029, 0.0125, 0.0], ["Ga", 0.6762, 0.342, 0.9974], ["Ga", 0.8368, 0.6711, 0.0009], ["Ga", 0.8342, 0.1675, 0.0005], ["N", 0.1692, 0.6703, 0.015], ["N", 0.3351, 0.0049, 0.0147], ["N", 0.1688, 0.1664, 0.0143], ["N", 0.3346, 0.5011, 0.0155], ["N", 0.5049, 0.8405, 0.0133], ["N", 0.5066, 0.3396, 0.0134], ["N", 0.6685, 0.6708, 0.014], ["N", 0.8382, 0.0012, 0.0128], ["N", 0.673, 0.1753, 0.0149], ["N", 0.8381, 0.5059, 0.0148], ["N", 0.0049, 0.8364, 0.0137], ["N", 0.0, 0.3356, 0.0147], ["Ga", 0.1648, 0.6675, 0.0592], ["Ga", 0.3334, 0.0008, 0.0577], ["Ga", 0.1665, 0.1649, 0.0575], ["Ga", 0.3335, 0.4979, 0.0593], ["Ga", 0.5037, 0.8372, 0.0584], ["Ga", 0.5012, 0.3335, 0.0573], ["Ga", 0.667, 0.6674, 0.0578], ["Ga", 0.8352, 0.0003, 0.0569], ["Ga", 0.6682, 0.1689, 0.0579], ["Ga", 0.8327, 0.5, 0.058], ["Ga", 0.001, 0.8346, 0.0573], ["Ga", 0.9995, 0.333, 0.0582], ["N", 0.0, 0.5, 0.0722], ["N", 0.1667, 0.8333, 0.0722], ["N", 0.0, 0.0, 0.0722], ["N", 0.1667, 0.3333, 0.0722], ["N", 0.3333, 0.6667, 0.0722], ["N", 0.3333, 0.1667, 0.0722], ["N", 0.5, 0.5, 0.0722], ["N", 0.6667, 0.8333, 0.0722], ["N", 0.5, 0.0, 0.0722], ["N", 0.6667, 0.3333, 0.0722], ["N", 0.8333, 0.6667, 0.0722], ["N", 0.8333, 0.1667, 0.0722], ["Ga", 0.0, 0.5, 0.1158], ["Ga", 0.1667, 0.8333, 0.1158], ["Ga", 0.0, 0.0, 0.1158], ["Ga", 0.1667, 0.3333, 0.1158], ["Ga", 0.3333, 0.6667, 0.1158], ["Ga", 0.3333, 0.1667, 0.1158], ["Ga", 0.5, 0.5, 0.1158], ["Ga", 0.6667, 0.8333, 0.1158], ["Ga", 0.5, 0.0, 0.1158], ["Ga", 0.6667, 0.3333, 0.1158], ["Ga", 0.8333, 0.6667, 0.1158], ["Ga", 0.8333, 0.1667, 0.1158], ["N", 0.1667, 0.6667, 0.13], ["N", 0.3333, 1.0, 0.13], ["N", 0.1667, 0.1667, 0.13], ["N", 0.3333, 0.5, 0.13], ["N", 0.5, 0.8333, 0.13], ["N", 0.5, 0.3333, 0.13], ["N", 0.6667, 0.6667, 0.13], ["N", 0.8333, 1.0, 0.13], ["N", 0.6667, 0.1667, 0.13], ["N", 0.8333, 0.5, 0.13], ["N", 0.0, 0.8333, 0.13], ["N", 1.0, 0.3333, 0.13], ["Ga", 0.1667, 0.6667, 0.1737], ["Ga", 0.3333, 1.0, 0.1737], ["Ga", 0.1667, 0.1667, 0.1737], ["Ga", 0.3333, 0.5, 0.1737], ["Ga", 0.5, 0.8333, 0.1737], ["Ga", 0.5, 0.3333, 0.1737], ["Ga", 0.6667, 0.6667, 0.1737], ["Ga", 0.8333, 1.0, 0.1737], ["Ga", 0.6667, 0.1667, 0.1737], ["Ga", 0.8333, 0.5, 0.1737], ["Ga", 0.0, 0.8333, 0.1737], ["Ga", 1.0, 0.3333, 0.1737], ["N", 0.0, 0.5, 0.1879], ["N", 0.1667, 0.8333, 0.1879], ["N", 0.0, 0.0, 0.1879], ["N", 0.1667, 0.3333, 0.1879], ["N", 0.3333, 0.6667, 0.1879], ["N", 0.3333, 0.1667, 0.1879], ["N", 0.5, 0.5, 0.1879], ["N", 0.6667, 0.8333, 0.1879], ["N", 0.5, 0.0, 0.1879], ["N", 0.6667, 0.3333, 0.1879], ["N", 0.8333, 0.6667, 0.1879], ["N", 0.8333, 0.1667, 0.1879], ["Ga", 0.0, 0.5, 0.2316], ["Ga", 0.1667, 0.8333, 0.2316], ["Ga", 0.0, 0.0, 0.2316], ["Ga", 0.1667, 0.3333, 0.2316], ["Ga", 0.3333, 0.6667, 0.2316], ["Ga", 0.3333, 0.1667, 0.2316], ["Ga", 0.5, 0.5, 0.2316], ["Ga", 0.6667, 0.8333, 0.2316], ["Ga", 0.5, 0.0, 0.2316], ["Ga", 0.6667, 0.3333, 0.2316], ["Ga", 0.8333, 0.6667, 0.2316], ["Ga", 0.8333, 0.1667, 0.2316], ["N", 0.1667, 0.6667, 0.2458], ["N", 0.3333, 1.0, 0.2458], ["N", 0.1667, 0.1667, 0.2458], ["N", 0.3333, 0.5, 0.2458], ["N", 0.5, 0.8333, 0.2458], ["N", 0.5, 0.3333, 0.2458], ["N", 0.6667, 0.6667, 0.2458], ["N", 0.8333, 1.0, 0.2458], ["N", 0.6667, 0.1667, 0.2458], ["N", 0.8333, 0.5, 0.2458], ["N", 0.0, 0.8333, 0.2458], ["N", 1.0, 0.3333, 0.2458], ["H", 0.3333, 1.0, 0.2686], ["H", 0.1667, 0.1667, 0.2686], ["H", 0.3333, 0.5, 0.2686], ["H", 0.5, 0.8333, 0.2686], ["H", 0.6667, 0.6667, 0.2686], ["H", 0.6667, 0.1667, 0.2686], ["H", 0.8333, 0.5, 0.2686], ["H", 0.0, 0.8333, 0.2686], ["H", 1.0, 0.3333, 0.2686], ["O", 0.1976, 0.9212, 0.7271], ["Zr", 0.6337, 0.6124, 0.8037], ["O", 0.13, 0.0017, 0.8704], ["O", 0.0016, 0.4893, 0.6653], ["O", 0.8931, 0.3706, 0.8346], ["N", 0.2013, 0.836, 0.9571], ["O", 0.9522, 0.9242, 0.7438], ["Hf", 0.5029, 0.6688, 0.9283], ["N", 0.2715, 0.6764, 0.7839], ["Zr", 0.6436, 0.6132, 0.6938], ["N", 0.38, 0.158, 0.7622], ["N", 0.0176, 0.9757, 0.9534], ["Hf", 0.6358, 0.5244, 0.8712], ["O", 0.7542, 0.1121, 0.8439], ["N", 0.1567, 0.3264, 0.9601], ["N", 0.9894, 0.6019, 0.782], ["O", 0.5763, 0.1347, 0.7337], ["Hf", 0.5448, 0.2165, 0.9328], ["O", 0.4377, 0.4897, 0.7838], ["Zr", 0.429, 0.6538, 0.7543], ["Zr", 0.19, 0.4963, 0.869], ["O", 0.674, 0.7087, 0.8462], ["O", 0.3219, 0.6553, 0.6685], ["Hf", 0.3195, 0.3445, 0.9356], ["O", 0.8261, 0.968, 0.8974], ["Hf", 0.4481, 0.9866, 0.8755], ["Zr", 0.2311, 0.7094, 0.9289], ["O", 0.5316, 0.9767, 0.6678], ["Zr", 0.8434, 0.8355, 0.9316], ["O", 0.4716, 0.5205, 0.9594], ["N", 0.885, 0.3273, 0.7756], ["Hf", 0.1472, 0.7467, 0.8067], ["N", 0.287, 0.1623, 0.8242], ["O", 0.4777, 0.4864, 0.6666], ["O", 0.4533, 0.9607, 0.7861], ["O", 0.8155, 0.7819, 0.7877], ["O", 0.6562, 0.7809, 0.6674], ["O", 0.3276, 0.9022, 0.8353], ["O", 0.1233, 0.3878, 0.7988], ["O", 0.0085, 0.7825, 0.8347], ["Zr", 0.0096, 0.34, 0.9386], ["Zr", 0.7911, 0.202, 0.7388], ["Hf", 0.5926, 0.8839, 0.6959], ["O", 0.3768, 0.1002, 0.9023], ["O", 0.5058, 0.1673, 0.8526], ["O", 0.0482, 0.588, 0.9054], ["Zr", 0.2786, 0.3497, 0.8127], ["N", 0.1274, 0.9, 0.7849], ["Hf", 0.0823, 0.9914, 0.8231], ["O", 0.0968, 0.151, 0.7896], ["O", 0.5303, 0.8705, 0.858], ["O", 0.7487, 0.433, 0.892], ["O", 0.1269, 0.6336, 0.849], ["N", 0.6335, 0.1208, 0.9021], ["Hf", 0.1659, 0.0738, 0.7555], ["Zr", 0.3878, 0.9686, 0.7447], ["O", 0.7626, 0.3781, 0.7213], ["O", 0.9877, 0.3061, 0.721], ["Zr", 0.9239, 0.2081, 0.808], ["Hf", 0.0286, 0.1418, 0.8788], ["O", 0.5071, 0.4126, 0.7181], ["Hf", 0.087, 0.4925, 0.7622], ["O", 0.8546, 0.1673, 0.6641], ["O", 0.6164, 0.278, 0.793], ["O", 0.4758, 0.3757, 0.9021], ["N", 0.7056, 0.3778, 0.9555], ["N", 0.1547, 0.1443, 0.7142], ["N", 0.97, 0.2905, 0.8934], ["Hf", 0.9258, 0.7294, 0.7604], ["O", 0.8323, 0.673, 0.9591], ["Zr", 0.7351, 0.9114, 0.8559], ["O", 0.3469, 0.5896, 0.8396], ["Zr", 0.1697, 0.5073, 0.6912], ["N", 0.5359, 0.0629, 0.9598], ["N", 0.2865, 0.5391, 0.9132], ["O", 0.3446, 0.1687, 0.666], ["Zr", 0.4341, 0.1138, 0.8075], ["N", 0.3505, 0.1882, 0.9565], ["O", 0.0658, 0.5784, 0.7217], ["Hf", 0.4276, 0.7757, 0.8167], ["N", 0.1658, 0.3309, 0.6707], ["O", 0.4698, 0.4175, 0.8443], ["O", 0.4379, 0.8253, 0.7284], ["O", 0.015, 0.5135, 0.9591], ["N", 0.9318, 0.0349, 0.8388], ["Zr", 0.5748, 0.3216, 0.748], ["N", 0.1864, 0.3093, 0.8562], ["Hf", 0.6517, 0.0087, 0.9365], ["Zr", 0.0653, 0.7509, 0.8739], ["O", 0.1013, 0.7991, 0.6674], ["O", 0.7939, 0.0661, 0.7777], ["O", 0.7392, 0.5256, 0.8327], ["O", 0.9146, 0.73, 0.9033], ["O", 0.2544, 0.5025, 0.7335], ["Hf", 0.9804, 0.1537, 0.6925], ["N", 0.773, 0.0199, 0.7184], ["O", 0.6455, 0.6664, 0.9037], ["O", 0.1916, 0.187, 0.908], ["O", 0.7169, 0.5269, 0.771], ["N", 0.6099, 0.7226, 0.728], ["Zr", 0.2033, 0.0042, 0.9333], ["N", 0.5757, 0.7727, 0.7906], ["O", 0.84, 0.168, 0.9575], ["N", 0.6696, 0.8325, 0.9548], ["O", 0.251, 0.8472, 0.8964], ["N", 0.8787, 0.6998, 0.7146], ["Hf", 0.8134, 0.4388, 0.8019], ["Zr", 0.3409, 0.2197, 0.8692], ["Hf", 0.3226, 0.2971, 0.6905], ["O", 0.7701, 0.5683, 0.6641], ["Hf", 0.0489, 0.8929, 0.6971], ["O", 0.9775, 0.9849, 0.6678], ["Zr", 0.7894, 0.2689, 0.8726], ["Hf", 0.7569, 0.8911, 0.7564], ["O", 0.4576, 0.8262, 0.922], ["Zr", 0.8586, 0.5398, 0.9317], ["Hf", 0.8955, 0.5375, 0.6961]]}, "structure_after_r2scan": {"lattice_angstrom": [[9.567, 5.524, 0.0], [-9.567, 5.524, 0.0], [0.0, 0.0, 44.865]], "sites_fractional": [["Ga", 0.0014, 0.4947, 0.6238], ["Ga", 0.1575, 0.8259, 0.6279], ["Ga", 0.9931, 0.9939, 0.6259], ["Ga", 0.1647, 0.3304, 0.6279], ["Ga", 0.3321, 0.6639, 0.6267], ["Ga", 0.3307, 0.1602, 0.6256], ["Ga", 0.4947, 0.4969, 0.6255], ["Ga", 0.6641, 0.8246, 0.6258], ["Ga", 0.4993, 0.9928, 0.628], ["Ga", 0.665, 0.3312, 0.6186], ["Ga", 0.8257, 0.6535, 0.6256], ["Ga", 0.8332, 0.1641, 0.6246], ["N", 0.166, 0.666, 0.6116], ["N", 0.3305, 0.992, 0.6131], ["N", 0.1631, 0.1615, 0.612], ["N", 0.3294, 0.4963, 0.6112], ["N", 0.4991, 0.8277, 0.6116], ["N", 0.4973, 0.3305, 0.6108], ["N", 0.6636, 0.6592, 0.6108], ["N", 0.8276, 0.993, 0.611], ["N", 0.663, 0.1624, 0.6114], ["N", 0.835, 0.4946, 0.6096], ["N", 0.9912, 0.8254, 0.6118], ["N", 0.0013, 0.3299, 0.6102], ["Ga", 0.1676, 0.6676, 0.5682], ["Ga", 0.3328, 0.9981, 0.5689], ["Ga", 0.1657, 0.1665, 0.5684], ["Ga", 0.332, 0.4995, 0.5681], ["Ga", 0.4997, 0.8321, 0.5683], ["Ga", 0.4981, 0.3334, 0.5669], ["Ga", 0.6663, 0.6661, 0.5677], ["Ga", 0.8326, 0.9983, 0.5678], ["Ga", 0.666, 0.1642, 0.5673], ["Ga", 0.8352, 0.501, 0.5663], ["Ga", 0.9992, 0.8327, 0.5682], ["Ga", 0.0013, 0.3331, 0.5675], ["N", 0.0, 0.5, 0.5532], ["N", 0.1667, 0.8333, 0.5532], ["N", 0.0, 0.0, 0.5532], ["N", 0.1667, 0.3333, 0.5532], ["N", 0.3333, 0.6667, 0.5532], ["N", 0.3333, 0.1667, 0.5532], ["N", 0.5, 0.5, 0.5532], ["N", 0.6667, 0.8333, 0.5532], ["N", 0.5, 0.0, 0.5532], ["N", 0.6667, 0.3333, 0.5532], ["N", 0.8333, 0.6667, 0.5532], ["N", 0.8333, 0.1667, 0.5532], ["Ga", 0.0, 0.5, 0.5096], ["Ga", 0.1667, 0.8333, 0.5096], ["Ga", 0.0, 0.0, 0.5096], ["Ga", 0.1667, 0.3333, 0.5096], ["Ga", 0.3333, 0.6667, 0.5096], ["Ga", 0.3333, 0.1667, 0.5096], ["Ga", 0.5, 0.5, 0.5096], ["Ga", 0.6667, 0.8333, 0.5096], ["Ga", 0.5, 0.0, 0.5096], ["Ga", 0.6667, 0.3333, 0.5096], ["Ga", 0.8333, 0.6667, 0.5096], ["Ga", 0.8333, 0.1667, 0.5096], ["N", 0.1667, 0.6667, 0.4953], ["N", 0.3333, 1.0, 0.4953], ["N", 0.1667, 0.1667, 0.4953], ["N", 0.3333, 0.5, 0.4953], ["N", 0.5, 0.8333, 0.4953], ["N", 0.5, 0.3333, 0.4953], ["N", 0.6667, 0.6667, 0.4953], ["N", 0.8333, 1.0, 0.4953], ["N", 0.6667, 0.1667, 0.4953], ["N", 0.8333, 0.5, 0.4953], ["N", 0.0, 0.8333, 0.4953], ["N", 1.0, 0.3333, 0.4953], ["Ga", 0.1667, 0.6667, 0.4517], ["Ga", 0.3333, 1.0, 0.4517], ["Ga", 0.1667, 0.1667, 0.4517], ["Ga", 0.3333, 0.5, 0.4517], ["Ga", 0.5, 0.8333, 0.4517], ["Ga", 0.5, 0.3333, 0.4517], ["Ga", 0.6667, 0.6667, 0.4517], ["Ga", 0.8333, 1.0, 0.4517], ["Ga", 0.6667, 0.1667, 0.4517], ["Ga", 0.8333, 0.5, 0.4517], ["Ga", 0.0, 0.8333, 0.4517], ["Ga", 1.0, 0.3333, 0.4517], ["N", 0.0, 0.5, 0.4374], ["N", 0.1667, 0.8333, 0.4374], ["N", 0.0, 0.0, 0.4374], ["N", 0.1667, 0.3333, 0.4374], ["N", 0.3333, 0.6667, 0.4374], ["N", 0.3333, 0.1667, 0.4374], ["N", 0.5, 0.5, 0.4374], ["N", 0.6667, 0.8333, 0.4374], ["N", 0.5, 0.0, 0.4374], ["N", 0.6667, 0.3333, 0.4374], ["N", 0.8333, 0.6667, 0.4374], ["N", 0.8333, 0.1667, 0.4374], ["Ga", 0.0, 0.5, 0.3938], ["Ga", 0.1667, 0.8333, 0.3938], ["Ga", 0.0, 0.0, 0.3938], ["Ga", 0.1667, 0.3333, 0.3938], ["Ga", 0.3333, 0.6667, 0.3938], ["Ga", 0.3333, 0.1667, 0.3938], ["Ga", 0.5, 0.5, 0.3938], ["Ga", 0.6667, 0.8333, 0.3938], ["Ga", 0.5, 0.0, 0.3938], ["Ga", 0.6667, 0.3333, 0.3938], ["Ga", 0.8333, 0.6667, 0.3938], ["Ga", 0.8333, 0.1667, 0.3938], ["N", 0.1667, 0.6667, 0.3796], ["N", 0.3333, 1.0, 0.3796], ["N", 0.1667, 0.1667, 0.3796], ["N", 0.3333, 0.5, 0.3796], ["N", 0.5, 0.8333, 0.3796], ["N", 0.5, 0.3333, 0.3796], ["N", 0.6667, 0.6667, 0.3796], ["N", 0.8333, 1.0, 0.3796], ["N", 0.6667, 0.1667, 0.3796], ["N", 0.8333, 0.5, 0.3796], ["N", 0.0, 0.8333, 0.3796], ["N", 1.0, 0.3333, 0.3796], ["H", 0.3333, 1.0, 0.3568], ["H", 0.1667, 0.1667, 0.3568], ["H", 0.3333, 0.5, 0.3568], ["H", 0.5, 0.8333, 0.3568], ["H", 0.6667, 0.6667, 0.3568], ["H", 0.6667, 0.1667, 0.3568], ["H", 0.8333, 0.5, 0.3568], ["H", 0.0, 0.8333, 0.3568], ["H", 1.0, 0.3333, 0.3568], ["Ga", 0.002, 0.5055, 0.0013], ["Ga", 0.1714, 0.8395, 0.9982], ["Ga", 0.0065, 0.0029, 0.9954], ["Ga", 0.1653, 0.3326, 0.0013], ["Ga", 0.3371, 0.671, 0.009], ["Ga", 0.338, 0.1728, 0.9989], ["Ga", 0.5024, 0.506, 0.0003], ["Ga", 0.671, 0.8371, 0.9974], ["Ga", 0.5029, 0.0146, 0.9992], ["Ga", 0.6758, 0.3428, 0.9969], ["Ga", 0.836, 0.6721, 0.0005], ["Ga", 0.833, 0.168, 0.0004], ["N", 0.1691, 0.6711, 0.0148], ["N", 0.3349, 0.0055, 0.0146], ["N", 0.1682, 0.1668, 0.0141], ["N", 0.3342, 0.5016, 0.0156], ["N", 0.5048, 0.8421, 0.0133], ["N", 0.5061, 0.3407, 0.0133], ["N", 0.6679, 0.6714, 0.014], ["N", 0.8383, 0.0023, 0.0127], ["N", 0.6728, 0.1765, 0.0148], ["N", 0.838, 0.5074, 0.0146], ["N", 0.0041, 0.8374, 0.0136], ["N", 0.9993, 0.3369, 0.0145], ["Ga", 0.1647, 0.6676, 0.0588], ["Ga", 0.3335, 0.0009, 0.0575], ["Ga", 0.1663, 0.1648, 0.0573], ["Ga", 0.3334, 0.4979, 0.0592], ["Ga", 0.5039, 0.8377, 0.0581], ["Ga", 0.5011, 0.3335, 0.057], ["Ga", 0.6671, 0.6675, 0.0576], ["Ga", 0.8353, 0.0004, 0.0567], ["Ga", 0.668, 0.1689, 0.0576], ["Ga", 0.8326, 0.5002, 0.0577], ["Ga", 0.0008, 0.8347, 0.0569], ["Ga", 0.9992, 0.3332, 0.058], ["N", 0.0, 0.5, 0.0722], ["N", 0.1667, 0.8333, 0.0722], ["N", 0.0, 0.0, 0.0722], ["N", 0.1667, 0.3333, 0.0722], ["N", 0.3333, 0.6667, 0.0722], ["N", 0.3333, 0.1667, 0.0722], ["N", 0.5, 0.5, 0.0722], ["N", 0.6667, 0.8333, 0.0722], ["N", 0.5, 0.0, 0.0722], ["N", 0.6667, 0.3333, 0.0722], ["N", 0.8333, 0.6667, 0.0722], ["N", 0.8333, 0.1667, 0.0722], ["Ga", 0.0, 0.5, 0.1158], ["Ga", 0.1667, 0.8333, 0.1158], ["Ga", 0.0, 0.0, 0.1158], ["Ga", 0.1667, 0.3333, 0.1158], ["Ga", 0.3333, 0.6667, 0.1158], ["Ga", 0.3333, 0.1667, 0.1158], ["Ga", 0.5, 0.5, 0.1158], ["Ga", 0.6667, 0.8333, 0.1158], ["Ga", 0.5, 0.0, 0.1158], ["Ga", 0.6667, 0.3333, 0.1158], ["Ga", 0.8333, 0.6667, 0.1158], ["Ga", 0.8333, 0.1667, 0.1158], ["N", 0.1667, 0.6667, 0.13], ["N", 0.3333, 1.0, 0.13], ["N", 0.1667, 0.1667, 0.13], ["N", 0.3333, 0.5, 0.13], ["N", 0.5, 0.8333, 0.13], ["N", 0.5, 0.3333, 0.13], ["N", 0.6667, 0.6667, 0.13], ["N", 0.8333, 1.0, 0.13], ["N", 0.6667, 0.1667, 0.13], ["N", 0.8333, 0.5, 0.13], ["N", 0.0, 0.8333, 0.13], ["N", 1.0, 0.3333, 0.13], ["Ga", 0.1667, 0.6667, 0.1737], ["Ga", 0.3333, 1.0, 0.1737], ["Ga", 0.1667, 0.1667, 0.1737], ["Ga", 0.3333, 0.5, 0.1737], ["Ga", 0.5, 0.8333, 0.1737], ["Ga", 0.5, 0.3333, 0.1737], ["Ga", 0.6667, 0.6667, 0.1737], ["Ga", 0.8333, 1.0, 0.1737], ["Ga", 0.6667, 0.1667, 0.1737], ["Ga", 0.8333, 0.5, 0.1737], ["Ga", 0.0, 0.8333, 0.1737], ["Ga", 1.0, 0.3333, 0.1737], ["N", 0.0, 0.5, 0.1879], ["N", 0.1667, 0.8333, 0.1879], ["N", 0.0, 0.0, 0.1879], ["N", 0.1667, 0.3333, 0.1879], ["N", 0.3333, 0.6667, 0.1879], ["N", 0.3333, 0.1667, 0.1879], ["N", 0.5, 0.5, 0.1879], ["N", 0.6667, 0.8333, 0.1879], ["N", 0.5, 0.0, 0.1879], ["N", 0.6667, 0.3333, 0.1879], ["N", 0.8333, 0.6667, 0.1879], ["N", 0.8333, 0.1667, 0.1879], ["Ga", 0.0, 0.5, 0.2316], ["Ga", 0.1667, 0.8333, 0.2316], ["Ga", 0.0, 0.0, 0.2316], ["Ga", 0.1667, 0.3333, 0.2316], ["Ga", 0.3333, 0.6667, 0.2316], ["Ga", 0.3333, 0.1667, 0.2316], ["Ga", 0.5, 0.5, 0.2316], ["Ga", 0.6667, 0.8333, 0.2316], ["Ga", 0.5, 0.0, 0.2316], ["Ga", 0.6667, 0.3333, 0.2316], ["Ga", 0.8333, 0.6667, 0.2316], ["Ga", 0.8333, 0.1667, 0.2316], ["N", 0.1667, 0.6667, 0.2458], ["N", 0.3333, 1.0, 0.2458], ["N", 0.1667, 0.1667, 0.2458], ["N", 0.3333, 0.5, 0.2458], ["N", 0.5, 0.8333, 0.2458], ["N", 0.5, 0.3333, 0.2458], ["N", 0.6667, 0.6667, 0.2458], ["N", 0.8333, 1.0, 0.2458], ["N", 0.6667, 0.1667, 0.2458], ["N", 0.8333, 0.5, 0.2458], ["N", 0.0, 0.8333, 0.2458], ["N", 1.0, 0.3333, 0.2458], ["H", 0.3333, 1.0, 0.2686], ["H", 0.1667, 0.1667, 0.2686], ["H", 0.3333, 0.5, 0.2686], ["H", 0.5, 0.8333, 0.2686], ["H", 0.6667, 0.6667, 0.2686], ["H", 0.6667, 0.1667, 0.2686], ["H", 0.8333, 0.5, 0.2686], ["H", 0.0, 0.8333, 0.2686], ["H", 1.0, 0.3333, 0.2686], ["O", 0.1976, 0.9266, 0.7273], ["Zr", 0.6338, 0.6187, 0.8036], ["O", 0.1253, 0.0047, 0.8709], ["O", 0.0028, 0.495, 0.6651], ["O", 0.895, 0.376, 0.8349], ["N", 0.1964, 0.8385, 0.9568], ["O", 0.9513, 0.9283, 0.7427], ["Hf", 0.4969, 0.6693, 0.9284], ["N", 0.271, 0.6848, 0.7828], ["Zr", 0.6459, 0.6192, 0.6944], ["N", 0.3786, 0.1637, 0.7619], ["N", 0.0163, 0.9792, 0.9528], ["Hf", 0.632, 0.5303, 0.871], ["O", 0.7505, 0.116, 0.8443], ["N", 0.1548, 0.3283, 0.96], ["N", 0.9879, 0.6071, 0.7821], ["O", 0.5751, 0.1393, 0.7339], ["Hf", 0.5449, 0.2204, 0.9321], ["O", 0.4392, 0.4957, 0.7838], ["Zr", 0.4292, 0.6606, 0.7537], ["Zr", 0.1821, 0.5012, 0.8689], ["O", 0.6698, 0.7128, 0.8458], ["O", 0.3216, 0.6583, 0.6679], ["Hf", 0.3181, 0.3434, 0.9362], ["O", 0.8203, 0.9738, 0.8985], ["Hf", 0.4429, 0.9921, 0.8747], ["Zr", 0.2274, 0.712, 0.9281], ["O", 0.5346, 0.9817, 0.667], ["Zr", 0.8394, 0.8388, 0.9315], ["O", 0.4673, 0.5225, 0.9596], ["N", 0.884, 0.3347, 0.7757], ["Hf", 0.1451, 0.7535, 0.8064], ["N", 0.2831, 0.1706, 0.8244], ["O", 0.4808, 0.491, 0.6665], ["O", 0.4516, 0.9677, 0.7867], ["O", 0.8144, 0.7886, 0.7876], ["O", 0.6576, 0.7859, 0.6672], ["O", 0.3232, 0.912, 0.8355], ["O", 0.1239, 0.3924, 0.7971], ["O", 0.0047, 0.7882, 0.8342], ["Zr", 0.0051, 0.3405, 0.9393], ["Zr", 0.7899, 0.2072, 0.7391], ["Hf", 0.5945, 0.8904, 0.6958], ["O", 0.3742, 0.1061, 0.9019], ["O", 0.5048, 0.1759, 0.8527], ["O", 0.0432, 0.5952, 0.9048], ["Zr", 0.2801, 0.3637, 0.8138], ["N", 0.1246, 0.9063, 0.7846], ["Hf", 0.0771, 0.997, 0.8232], ["O", 0.0862, 0.15, 0.7898], ["O", 0.5239, 0.8741, 0.8576], ["O", 0.7421, 0.4345, 0.8925], ["O", 0.1259, 0.6435, 0.8489], ["N", 0.6283, 0.1215, 0.9019], ["Hf", 0.164, 0.0804, 0.7557], ["Zr", 0.387, 0.9727, 0.7451], ["O", 0.7597, 0.3824, 0.721], ["O", 0.9853, 0.313, 0.7203], ["Zr", 0.9255, 0.2147, 0.8077], ["Hf", 0.0233, 0.1477, 0.8794], ["O", 0.5086, 0.4207, 0.7184], ["Hf", 0.086, 0.4992, 0.7621], ["O", 0.8554, 0.171, 0.6638], ["O", 0.6138, 0.2848, 0.7932], ["O", 0.4728, 0.3825, 0.9027], ["N", 0.7061, 0.3798, 0.9552], ["N", 0.1538, 0.1469, 0.7135], ["N", 0.9636, 0.2946, 0.8941], ["Hf", 0.9226, 0.7336, 0.7602], ["O", 0.8297, 0.6754, 0.9589], ["Zr", 0.7293, 0.9145, 0.8568], ["O", 0.3369, 0.5881, 0.8381], ["Zr", 0.1699, 0.5128, 0.6913], ["N", 0.5348, 0.0675, 0.9592], ["N", 0.2806, 0.5456, 0.913], ["O", 0.3486, 0.1791, 0.6658], ["Zr", 0.4307, 0.1218, 0.8076], ["N", 0.3482, 0.1886, 0.9563], ["O", 0.0659, 0.5847, 0.7212], ["Hf", 0.4255, 0.7806, 0.816], ["N", 0.1677, 0.3362, 0.6708], ["O", 0.464, 0.4243, 0.8452], ["O", 0.4391, 0.8329, 0.7276], ["O", 0.0126, 0.5161, 0.9588], ["N", 0.9262, 0.0378, 0.8397], ["Zr", 0.5743, 0.3269, 0.7483], ["N", 0.1747, 0.3135, 0.8559], ["Hf", 0.6484, 0.0099, 0.936], ["Zr", 0.0617, 0.7598, 0.8735], ["O", 0.1044, 0.8095, 0.6673], ["O", 0.7927, 0.0737, 0.7774], ["O", 0.7339, 0.5276, 0.8331], ["O", 0.905, 0.732, 0.9026], ["O", 0.2547, 0.5087, 0.7331], ["Hf", 0.9799, 0.1589, 0.6929], ["N", 0.7746, 0.0269, 0.7181], ["O", 0.639, 0.6751, 0.9026], ["O", 0.1904, 0.1937, 0.9077], ["O", 0.7182, 0.5339, 0.771], ["N", 0.6116, 0.7313, 0.7276], ["Zr", 0.2013, 0.0054, 0.9329], ["N", 0.5728, 0.7781, 0.7899], ["O", 0.8367, 0.168, 0.9578], ["N", 0.667, 0.8331, 0.9549], ["O", 0.248, 0.8531, 0.8965], ["N", 0.8771, 0.7029, 0.714], ["Hf", 0.8133, 0.444, 0.8022], ["Zr", 0.3375, 0.2256, 0.8693], ["Hf", 0.3248, 0.3035, 0.6912], ["O", 0.7706, 0.5699, 0.6637], ["Hf", 0.0496, 0.9002, 0.6975], ["O", 0.9786, 0.9907, 0.6675], ["Zr", 0.7842, 0.2725, 0.8723], ["Hf", 0.7583, 0.8997, 0.7564], ["O", 0.4533, 0.8276, 0.9236], ["Zr", 0.8563, 0.5443, 0.931], ["Hf", 0.8952, 0.5406, 0.6963]]}, "definitions": "The barrier for holes is the channel's valence edge less the insulator's, and that for electrons is the insulator's conduction edge less the channel's. By our own rule, the glass's valence edge passes over one filled level for every 20 anions, which in oxides usually puts it 0.2 to 0.7 eV under the highest, and with nitrogen can put it further. Its conduction edge passes over up to as many empty levels that are spread over fewer than ten atoms.", "run_times": ["r²SCAN and HSE06 on the channel's crystal (4 atoms): 11 s on 16 vCPUs (Intel Xeon).", "melt, quench and vibrations of the glass with PET-MAD, 6 runs (104 atoms): 1,840 to 3,046 s each on 4 vCPUs (AMD EPYC).", "r²SCAN relaxation of the glass in the DFT code, 6 runs (104 atoms): 248 to 1,018 s each on 16 vCPUs (Intel Xeon).", "levels of the glass in the DFT code, once with HSE06 and twice with dielectric-dependent PBE0, 6 runs (104 atoms): 419 to 1,537 s each on 16 vCPUs (Intel Xeon).", "melt and quench of the insulator on the channel with PET-MAD, 10 runs (285 atoms): 787 to 1,950 s each on 16 vCPUs (AMD EPYC).", "r²SCAN relaxation of the stack in the DFT code, 10 runs (375 atoms): 430 to 2,099 s each on 16 vCPUs (Intel Xeon)."]}